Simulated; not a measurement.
{"series": "Mg adatoms on faces of Ta", "what_changes": "the face", "about": "These values are gathered from the members' own records, and the series may have further members that aren't given here. A pair of members is compared in the methods that have both. The methods disagree on it if two put it in opposite orders, each by more than any stated margin, and it's otherwise too close to tell if one is within that margin. Signs are counted likewise. A percentage is null where the mean size is within the margin. Agreement between methods doesn't show that they're right.", "quantities": [{"quantity": "barrier for hopping, in the easiest direction, in eV", "methods_and_checks": ["Plane-wave PAW in the DFT code. Sites and paths were searched on a learned potential that was corrected to each member's first method, and were converged in every semilocal one, while any hybrid's values are single points. A barrier for hopping is the highest saddle on the lowest route that was found from the adatom's lowest site to a copy of it, less that site's energy. On flat faces, mostly of metals, r²SCAN+rVV10's barriers have a median error of 26% against 87 measurements, which misses our mark of 20%."], "members": [{"member": "Ta(100)", "r²SCAN+rVV10": 0.506, "PBEsol": 0.475, "RPBE": 0.412}, {"member": "Ta(110)", "r²SCAN+rVV10": 0.091, "PBEsol": 0.116, "RPBE": 0.102}], "agreement": {"margin": 0.02, "all methods": {"on_each_member's_sign": {"agree": 2, "disagree": 0}, "on_each_pair's_order": {"agree": 1, "disagree": 0}}, "PBEsol against r²SCAN+rVV10": {"on_each_member's_sign": {"agree": 2, "disagree": 0}, "on_each_pair's_order": {"agree": 1, "disagree": 0}, "mean_difference": -0.003, "mean_absolute_difference_as_percent_of_the_mean_size": 9.4, "mean_absolute_difference_in_changes_between_members_as_percent_of_their_mean_size": 13.5}, "RPBE against r²SCAN+rVV10": {"on_each_member's_sign": {"agree": 2, "disagree": 0}, "on_each_pair's_order": {"agree": 1, "disagree": 0}, "mean_difference": -0.0415, "mean_absolute_difference_as_percent_of_the_mean_size": 17.6, "mean_absolute_difference_in_changes_between_members_as_percent_of_their_mean_size": 25.3}}}, {"quantity": "adsorption energy, in eV", "methods_and_checks": ["Plane-wave PAW in the DFT code. Sites and paths were searched on a learned potential that was corrected to each member's first method, and were converged in every semilocal one, while any hybrid's values are single points. An adsorption energy is from the clean slab and the free atom, and is negative where the atom binds. Against 26 measured adsorption energies of metal atoms, nearly all on metals, r²SCAN+rVV10's median error is 26% (0.53 eV; always guessing the measured median gives 15%), and it binds too strongly in 21. That misses our mark of 10%."], "members": [{"member": "Ta(100)", "r²SCAN+rVV10": -1.886, "PBEsol": -1.779, "RPBE": -1.32}, {"member": "Ta(110)", "r²SCAN+rVV10": -2.382, "PBEsol": -2.177, "RPBE": -1.735}], "agreement": {"margin": 0.02, "all methods": {"on_each_member's_sign": {"agree": 2, "disagree": 0}, "on_each_pair's_order": {"agree": 1, "disagree": 0}}, "PBEsol against r²SCAN+rVV10": {"on_each_member's_sign": {"agree": 2, "disagree": 0}, "on_each_pair's_order": {"agree": 1, "disagree": 0}, "mean_difference": 0.156, "mean_absolute_difference_as_percent_of_the_mean_size": 7.3, "mean_absolute_difference_in_changes_between_members_as_percent_of_their_mean_size": 19.8}, "RPBE against r²SCAN+rVV10": {"on_each_member's_sign": {"agree": 2, "disagree": 0}, "on_each_pair's_order": {"agree": 1, "disagree": 0}, "mean_difference": 0.606, "mean_absolute_difference_as_percent_of_the_mean_size": 28.4, "mean_absolute_difference_in_changes_between_members_as_percent_of_their_mean_size": 16.3}}}]}